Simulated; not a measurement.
{"formula": "La3Pd2Ge3", "space_group": "Cmcm", "property": "Bader charges", "method": {"name": "r²SCAN, with Bader's analysis of the density", "program": "our DFT code", "known_error": "In our tests on over 100 crystals, our DFT code's and VASP's mean charges of an element differed by 0.01 e in the median, and by about 0.3 e at most, in perchlorates, where our DFT code's match a calculation with all the electrons."}, "notes": ["Sites are numbered by element in the order of the structure's list, and are given only where an element's atoms differ by 0.05 e or more.", "A Bader charge is not an oxidation state: in a salt it's usually smaller, and in an alloy it also counts how the atoms share the space.", "Our own script averages the atoms' charges, and gives any maximum of the density on a bond between two like atoms of a non-metal or metalloid to those atoms.", "Electrons between the atoms, as in an electride, count as an atom's unless the density has a maximum there."], "structure": {"cell": {"a": 4.383, "b": 11.16, "c": 15.781}, "sites": [["La", "4c", 0, 0.0895, 0.25], ["La", "8f", 0, 0.3637, 0.0942], ["Pd", "8f", 0, 0.3463, 0.6193], ["Ge", "4c", 0, 0.8014, 0.25], ["Ge", "8f", 0, 0.0861, 0.0496]], "relaxed_in": "r²SCAN", "starting_structure": "a calculated one from the Alexandria database"}, "values": {"mean_charges_e": {"La": 1.54, "Pd": -0.94, "Ge": -0.92}, "charges_of_unlike_sites_e": {"La1": 1.5, "La2": 1.57, "Ge1": -1.23, "Ge2": -0.77}, "mean_basin_volumes_Å3": {"La": 23.0, "Pd": 23.5, "Ge": 25.6}}, "ground_state": {"method": "r²SCAN", "program": "our DFT code", "energy_above_hull_meV_per_atom": 0, "magnetic_order": "none"}, "run_times": {"this_property": ["Our DFT code, r²SCAN single point with Bader charges (16 atoms, 288 k-points): 25 s on 16 vCPUs (AMD EPYC)."]}}